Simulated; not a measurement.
{"formula": "C2H6Br2S", "space_group": "P2_1/c", "property": "orbital make-up of the electronic states", "method": {"name": "r²SCAN+rVV10, with Löwdin's projections of the states", "program": "our DFT code", "known_error": "In our tests on 61 crystals, our DFT code and VASP agreed within 0.05 eV on a centre and 1 point on a share nine times in ten, but another choice of orbitals often changes a share by 10 to 60% of itself, and typically moves a centre by 0.1 eV, or by 0.3 for an early metal's d and 0.7 for a metal's p."}, "notes": ["Our DFT code projects the states on free atoms' orbitals, made orthogonal by Löwdin's method, and our own script averages over energy, so counts and shares are approximate.", "A shell's centre is the mean energy of the middle 80% of its filled states, over all its element's atoms, and its marks are the means around their 10% and 90% points. Its count includes its share of the bonds, so a formally empty shell has one too.", "Energies are from the valence-band top, and states are counted down to −12 eV, or −17 for C 2p, S 3p and Br 4p. A shell may have gaps between its marks, so its centre is a mean and needn't be a level. Weight in a distant band can pull a mark far out, and the centre too.", "The shares of the highest filled and the lowest empty state are means over any states that are degenerate with them. Those within 0.3 eV can differ, since a flatter band nearby can outweigh that state.", "The rest of the states lies in shells that aren't named, such as most elements' outer s, or in no orbital, as between the atoms.", "These states are calculated without spin–orbit coupling, which would split Br 4p.", "The remaining notes are on the crystal's structure and ground state.", "In a crystal of molecules, the gap in r²SCAN+rVV10 was typically 35 to 45% narrower than by G₀W₀ in our tests."], "values": {"filled_shells": {"C 2p": {"electrons_per_atom": 3.4, "centre_eV": null, "lower_mark_eV": null, "upper_mark_eV": -3.2}, "H 1s": {"electrons_per_atom": 0.6, "centre_eV": -5.16, "lower_mark_eV": -8.8, "upper_mark_eV": -3.1}, "S 3p": {"electrons_per_atom": 3.7, "centre_eV": null, "lower_mark_eV": null, "upper_mark_eV": -0.6}, "Br 4p": {"electrons_per_atom": 5.3, "centre_eV": -1.29, "lower_mark_eV": -4.1, "upper_mark_eV": -0.2}}, "shares_within_0.3_eV_of_the_valence_band_top_percent": {"Br 4p": 89, "S 3p": 6, "C 2p": 2, "H 1s": 1, "the rest": 2}, "shares_within_0.3_eV_of_the_conduction_band_bottom_percent": {"Br 4p": 59, "S 3p": 31, "H 1s": 3, "C 2p": 1, "the rest": 7}, "shares_of_the_highest_filled_state_percent": {"Br 4p": 96, "S 3p": 2, "C 2p": 1, "the rest": 1}, "shares_of_the_lowest_empty_state_percent": {"Br 4p": 57, "S 3p": 30, "H 1s": 4, "C 2p": 1, "the rest": 8}}, "structure": {"cell": {"a": 7.272, "b": 7.333, "c": 11.226, "beta": 92.96}, "sites": [["C", "4e", 0.1308, 0.2266, 0.4241], ["C", "4e", 0.2861, 0.06, 0.1046], ["H", "4e", 0.0149, 0.2214, 0.4818], ["H", "4e", 0.1207, 0.1556, 0.8647], ["H", "4e", 0.1402, 0.1012, 0.3727], ["H", "4e", 0.1546, 0.085, 0.1441], ["H", "4e", 0.279, 0.5601, 0.547], ["H", "4e", 0.3971, 0.0457, 0.1727], ["S", "4e", 0.3411, 0.2489, 0.5133], ["Br", "4e", 0.2214, 0.7287, 0.3232], ["Br", "4e", 0.2964, 0.0163, 0.6534]], "relaxed_in": "r²SCAN+rVV10", "starting_structure": "a calculated one from the Materials Project"}, "ground_state": {"method": "r²SCAN+rVV10", "program": "our DFT code", "energy_above_hull_meV_per_atom": 17, "magnetic_order": "none"}, "notes_on_the_results": {"notes": ["Part of C 2p lies far down, among the s bands, which pull its lower mark down to −7.5 eV, and can pull its centre too, which comes out at −5.04 eV, so neither is given as a value.", "Part of S 3p lies far down, among the s bands, which pull its lower mark down to −10.6 eV, and can pull its centre too, which comes out at −4.26 eV, so neither is given as a value."]}, "run_times": {"this_property": ["Our DFT code, r²SCAN+rVV10 single point with density of states (44 atoms, 48 k-points, 320-point k-mesh for the density of states): 55 s on 16 vCPUs (AMD EPYC)."]}}